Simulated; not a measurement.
{"material": "HfB₂ on 6H-SiC(000-1)", "family": "contacts to silicon carbide", "design": {"semiconductor": "6H-SiC", "face": "(000-1)", "contact": "HfB2"}, "name": "HfB₂ on 6H-SiC(000-1)", "semiconductor": "6H-SiC", "semiconductor_face": "(000-1)", "contact": "HfB2", "contact_structure": "AlB₂ type", "contact_space_group": "P6/mmm", "spin": "none, so any magnetic order is left out", "terminating_element": null, "segregated_element": null, "method": "Periodic cells of alternating semiconductor and contact, each with two interfaces and its own orientation of the contact, which takes the strain. The learned potential PET-MAD chose each cell's endings and arrangement. Our DFT code then relaxed all but the semiconductor's middle in r²SCAN (PAW, 480 eV). A barrier joins r²SCAN's Fermi level to the bulk's HSE06 band edges through the electrostatic potential in that middle, with spin–orbit coupling in the valence edge. It is the named face's, and the interface energy is the mean of that face's and the opposite one's. The interface energy is against the bulk semiconductor and the strained contact, whose strain energy is the learned potential's, at the chemical potentials given, which are in the middle of any range that is left free, and against the pure element for any added atoms. That with no reservoir has each cell at the potentials that favour it least, of those that the two crystals allow. A relaxation has settled once its forces are under 0.12 eV/Å and the next step promises under 0.03 eV, or once they are under 0.35 eV/Å and two steps have gained under 0.03 eV.", "check_against_measurements": {"summary": "This method failed its comparison with measurements on such contacts. Against 8 published barriers of cleanly laid or reacted contacts on bare 6H-SiC, it was 0.39 eV off (root mean square), and 0.18 eV too high on average. Seven more, on oxygen-covered 3C-SiC, were 0.71 eV too low. Over all 15, the difference between two contacts was 0.51 eV off, which is worse than the 0.41 eV of predicting none, and had the right sign in only 12 of 23 pairs that differ by 0.2 eV or more. Most compounds, and interface energies, are unchecked. The calculated gaps are 0.11 to 0.14 eV under the measured ones in Hara's thesis (Kyoto University). So these values are this method's, and aren't known to be a real contact's.", "properties": {}}, "notes": ["with one cell, the barrier is that of the arrangement found, and another search could give a different one", "on this polar face the barrier is rough, as the potential's slope in the semiconductor's middle is followed in a straight line to the face", "every interface is clean and at 0 K; the search lets the outer 3 to 4 Å of each crystal mix, which for a reactive metal can take up most or all of the contact, as that may be only 11 Å thick", "the search is short and can miss the lowest arrangement, and the barriers have no image lowering or band bending", "the k-mesh is shifted to leave out the zone's centre, so states at a band's very edge aren't sampled; a negative barrier means that the Fermi level lies in the band, and its size is rough", "VASP supplied the band edges' small steps from the k-mesh to the true extrema, and the spin–orbit shift", "the search could add or remove outer atoms, so the element that meets the contact needn't be the one that usually ends this face"], "caution": "Some of these results are doubtful; see the notes after them.", "electron_barrier_eV": -0.09, "hole_barrier_eV": 2.99, "hse06_band_gap_eV": 2.91, "interface_energy_J_per_m2": 1.55, "interface_energy_with_no_reservoir_J_per_m2": 3.12, "values_are": "means over the cells", "cells_without_a_result": 0, "barrier_standard_error_eV": 0.27, "barrier_standard_error_is": "from the 0.27 eV by which such a contact's cells usually scatter", "chemical_potentials_against_the_elements_eV": {"Si": -0.36, "C": -0.36, "Hf": -1.6, "B": -0.8}, "cells": [{"contact_face": "(0001)", "contact_strains_percent": [-1.9, -1.9], "area_angstrom2": 24.6, "formula": "C27B24Hf15Si27", "electron_barrier_eV": -0.09, "hole_barrier_eV": 2.99, "interface_energy_J_per_m2": 1.55, "rough_electron_barrier_at_the_opposite_face_eV": 0.56, "k_mesh": [6, 6, 1], "largest_force_eV_per_angstrom": 0.085, "relaxation_settled": true, "thickest_mixed_layer_angstrom": 0.0, "contact_atoms": 39, "contact_atoms_over_3.6_angstrom_from_the_semiconductors": 30, "structure_from_the_learned_potential": {"lattice_angstrom": [[4.615, 2.664, 0.0], [-4.615, 2.664, 0.0], [-1.537, 0.887, 38.553]], "species": ["B", "B", "B", "B", "B", "B", "Hf", "Hf", "Hf", "Si", "Si", "Si", "C", "C", "C", "Si", "Si", "Si", "C", "C", "C", "Si", "Si", "Si", "C", "C", "C", "Si", "Si", "Si", "C", "C", "C", "Si", "Si", "Si", "C", "C", "C", "Si", "Si", "Si", "C", "C", "C", "Si", "Si", "Si", "C", "C", "C", "Si", "Si", "Si", "C", "C", "C", "Si", "Si", "Si", "C", "C", "C", "Hf", "Hf", "Hf", "B", "B", "B", "B", "B", "B", "Hf", "Hf", "Hf", "B", "B", "B", "B", "B", "B", "Hf", "Hf", "Hf", "B", "B", "B", "B", "B", "B", "Hf", "Hf", "Hf"], "cartesian_positions_angstrom": [[-1.538, 4.442, -14.23], [-3.076, 1.777, -14.23], [0.0, 1.777, -14.23], [-1.538, 2.664, -14.222], [-4.615, 2.664, -14.222], [1.539, 2.664, -14.222], [-3.077, 3.554, -12.482], [-0.0, 3.554, -12.482], [-1.539, 0.89, -12.482], [1.537, 4.443, -10.359], [-1.54, 4.443, -10.359], [-0.002, 1.778, -10.359], [1.537, 0.89, -9.765], [-0.002, 3.555, -9.765], [3.075, 3.555, -9.765], [-3.076, 3.555, -7.86], [0.0, 3.555, -7.86], [3.077, 3.554, -7.86], [0.0, 5.331, -7.259], [-1.538, 2.666, -7.258], [1.539, 2.666, -7.259], [-1.537, 2.666, -5.346], [0.002, 0.001, -5.346], [1.54, 2.666, -5.346], [1.539, 0.889, -4.728], [-1.537, 0.889, -4.728], [0.001, 3.553, -4.728], [1.538, 0.888, -2.831], [-1.538, 0.888, -2.831], [0.0, 3.553, -2.831], [0.0, 1.776, -2.204], [1.538, 4.441, -2.204], [-1.538, 4.441, -2.204], [0.0, 1.776, -0.317], [1.538, 4.441, -0.317], [-1.538, 4.441, -0.317], [-1.538, 2.664, 0.307], [0.0, 0.0, 0.307], [1.538, 2.664, 0.307], [-1.538, 2.664, 2.2], [0.0, 0.0, 2.2], [1.538, 2.664, 2.2], [0.0, 1.776, 2.831], [1.538, 4.441, 2.831], [-1.538, 4.441, 2.831], [0.0, 1.774, 4.711], [1.538, 4.439, 4.711], [-1.538, 4.439, 4.711], [1.539, 0.886, 5.349], [-1.539, 0.886, 5.349], [-0.0, 3.55, 5.349], [-0.001, 3.55, 7.217], [-1.539, 0.885, 7.217], [1.538, 0.885, 7.217], [-1.539, 2.661, 7.858], [1.538, 2.661, 7.859], [-0.001, -0.003, 7.859], [-1.537, 2.662, 9.732], [-4.614, 2.662, 9.732], [1.539, 2.662, 9.732], [-1.537, 0.885, 10.407], [0.001, 3.55, 10.407], [-3.076, 3.55, 10.407], [-0.002, 1.774, 12.144], [3.075, 1.774, 12.144], [-3.079, 1.774, 12.144], [-3.078, 3.548, 13.837], [-1.54, 0.884, 13.837], [-0.002, 3.548, 13.837], [-4.616, 2.661, 13.84], [1.537, 2.661, 13.84], [-1.539, 2.661, 13.84], [3.076, 1.774, 15.577], [-0.001, 1.774, 15.577], [-3.077, 1.774, 15.577], [-1.538, 2.662, 17.337], [-4.614, 2.662, 17.337], [1.539, 2.662, 17.337], [-3.076, 3.549, 17.336], [-1.538, 0.884, 17.336], [0.0, 3.549, 17.336], [3.077, 1.775, 19.087], [0.001, 1.775, 19.087], [-3.076, 1.775, 19.087], [-1.537, 2.663, 20.839], [-4.613, 2.663, 20.839], [1.54, 2.663, 20.839], [-3.075, 3.55, 20.839], [-1.537, 0.886, 20.839], [0.001, 3.55, 20.839], [3.078, 1.776, 22.59], [0.002, 1.776, 22.59], [-3.075, 1.776, 22.59]]}, "structure_relaxed_in_r2scan": {"lattice_angstrom": [[4.615, 2.664, 0.0], [-4.615, 2.664, 0.0], [-1.539, 0.885, 38.669]], "species": ["B", "B", "B", "B", "B", "B", "Hf", "Hf", "Hf", "Si", "Si", "Si", "C", "C", "C", "Si", "Si", "Si", "C", "C", "C", "Si", "Si", "Si", "C", "C", "C", "Si", "Si", "Si", "C", "C", "C", "Si", "Si", "Si", "C", "C", "C", "Si", "Si", "Si", "C", "C", "C", "Si", "Si", "Si", "C", "C", "C", "Si", "Si", "Si", "C", "C", "C", "Si", "Si", "Si", "C", "C", "C", "Hf", "Hf", "Hf", "B", "B", "B", "B", "B", "B", "Hf", "Hf", "Hf", "B", "B", "B", "B", "B", "B", "Hf", "Hf", "Hf", "B", "B", "B", "B", "B", "B", "Hf", "Hf", "Hf"], "cartesian_positions_angstrom": [[-1.538, 4.44, -14.271], [-3.077, 1.775, -14.271], [-0.0, 1.775, -14.271], [-1.538, 2.663, -14.265], [-4.615, 2.663, -14.265], [1.538, 2.663, -14.265], [-3.077, 3.55, -12.548], [-0.0, 3.55, -12.548], [-1.538, 0.886, -12.548], [1.538, 4.442, -10.379], [-1.538, 4.442, -10.379], [0.0, 1.778, -10.379], [1.539, 0.889, -9.744], [0.0, 3.554, -9.744], [3.077, 3.554, -9.744], [-3.076, 3.554, -7.865], [0.001, 3.554, -7.865], [3.077, 3.554, -7.865], [0.001, 5.33, -7.242], [-1.538, 2.666, -7.242], [1.539, 2.665, -7.242], [-1.538, 2.664, -5.349], [-0.0, 0.0, -5.349], [1.538, 2.665, -5.349], [1.538, 0.888, -4.717], [-1.538, 0.888, -4.716], [-0.0, 3.553, -4.717], [1.538, 0.888, -2.831], [-1.538, 0.888, -2.831], [0.0, 3.553, -2.831], [0.0, 1.776, -2.204], [1.538, 4.441, -2.204], [-1.538, 4.441, -2.204], [0.0, 1.776, -0.317], [1.538, 4.441, -0.317], [-1.538, 4.441, -0.317], [-1.538, 2.664, 0.307], [0.0, 0.0, 0.307], [1.538, 2.664, 0.307], [-1.538, 2.664, 2.2], [0.0, 0.0, 2.2], [1.538, 2.664, 2.2], [0.0, 1.776, 2.831], [1.538, 4.441, 2.831], [-1.538, 4.441, 2.831], [-0.001, 1.776, 4.713], [1.537, 4.441, 4.713], [-1.539, 4.441, 4.713], [1.537, 0.888, 5.344], [-1.539, 0.888, 5.344], [-0.001, 3.552, 5.344], [-0.0, 3.552, 7.226], [-1.538, 0.888, 7.226], [1.538, 0.888, 7.226], [-1.538, 2.664, 7.853], [1.538, 2.664, 7.852], [-0.0, -0.0, 7.852], [-1.539, 2.662, 9.74], [-4.616, 2.662, 9.74], [1.538, 2.662, 9.74], [-1.539, 0.886, 10.388], [-0.001, 3.551, 10.388], [-3.077, 3.551, 10.388], [-0.001, 1.774, 12.151], [3.076, 1.774, 12.151], [-3.077, 1.774, 12.151], [-3.077, 3.55, 13.857], [-1.539, 0.886, 13.857], [-0.001, 3.55, 13.857], [-4.616, 2.661, 13.856], [1.538, 2.661, 13.856], [-1.539, 2.661, 13.856], [3.076, 1.774, 15.606], [-0.001, 1.774, 15.606], [-3.077, 1.774, 15.606], [-1.539, 2.662, 17.366], [-4.616, 2.662, 17.366], [1.538, 2.662, 17.366], [-3.077, 3.55, 17.361], [-1.539, 0.885, 17.361], [-0.001, 3.55, 17.361], [3.076, 1.774, 19.119], [-0.001, 1.774, 19.119], [-3.077, 1.774, 19.119], [-1.539, 2.661, 20.88], [-4.616, 2.661, 20.88], [1.538, 2.661, 20.88], [-3.077, 3.549, 20.876], [-1.539, 0.884, 20.876], [-0.001, 3.549, 20.876], [3.076, 1.773, 22.635], [-0.001, 1.773, 22.635], [-3.077, 1.773, 22.635]]}}], "notes_on_the_results": {"notes": ["at electron barriers under 0.04 eV the Fermi level is inside r²SCAN's own conduction band, whose electrons may hold the barrier up", "the search could add or remove atoms at the chemical potentials given, as if from a reservoir, and the interface energy includes what that gained; had the two crystals been their only source, with pure elements left over, the same cells would give 3.12 J/m², or less if those elements reacted in turn"]}, "run_times": ["structure search with the learned potential PET-MAD, 2 runs (93 to 210 atoms): 478 to 804 s each on 16 vCPUs (Intel Xeon).", "r²SCAN relaxation in our DFT code (93 atoms): 118 s on 16 vCPUs (AMD EPYC).", "r²SCAN single point in our DFT code (93 atoms): 203 s on 16 vCPUs (AMD EPYC)."]}